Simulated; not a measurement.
{"step": "Ta(C2H5)I4* + H* → TaI4* + C2H6*", "face": "Al₃Ta(110)", "about": "Part of a network of reactions for the thermal atomic layer deposition of Al3Ta on itself. The slab was cut from the crystal at rev-vdW-DF2's lattice (a = 3.846, c = 8.550 Å), and is 8.1 Å thick, with its lowest 57% of atoms held and Al outermost. In rev-vdW-DF2 it had the lowest surface energy of 23 endings of 9 low-index faces that aren't polar, each in its smallest cell, at chemical potentials midway between those of the film's equilibria with its two neighbouring solids. In rev-vdW-DF2's tests of this slab with Cl, CO and an adatom, a finer k-mesh than the energies' moved an energy of adsorption by up to 0.01 eV (0.7%), a wider cell (where the site was the same) by 0.01 eV (0.6%), and more held layers by 0.04 eV (2.3%), where the percentages are of those energies' mean size.", "method": "Plane-wave PAW DFT in our DFT code. rev-vdW-DF2 made the structures and vibrations, from starts that learned potentials proposed, and r²SCAN+rVV10, optB88-vdW and RPBE are single points on those structures. optB88-vdW is close kin to rev-vdW-DF2, so their agreement shows little, and RPBE has no dispersion, so it binds large fragments too weakly. A star marks what is adsorbed. Each fragment is alone in its cell on a clean face, where a film that grows is crowded and rough. Energies are electronic, with no zero-point energy unless they say so. The slab is Al66Ta18, with its lowest 48 atoms held, in a cell of 1.40 nm² by 27.5 Å, with a dipole correction. Its k-mesh is 2×2 shifted for structures and 3×3 for energies, which are extrapolated from a Gaussian smearing of 0.2 eV. Each energy had a search for lower electronic states. rev-vdW-DF2's also tested for a magnet, and the other methods have spin only where it found one. Wavenumbers are with the slab held still, so by the reduced mass the stretch of a bond to one of its atoms is too low, by up to about half where that atom is much the lighter. Reactants and products are each at their lowest found, and apart, from runs that aren't among those timed here. Atoms count as bonded within 1.22 times the sum of their covalent radii plus 0.1 Å, and hollows of different stacking aren't told apart.", "search": "The learned potential PET-MAD began 18 scans and 40 guesses with the bonds half made, and refined the lowest, which it also tried at 24 other places. Another learned potential climbed from 32 copies of the lowest tops. DFT tried 3 of the lowest paths, and a lower one may exist. Moves between sites and conformers are taken to be faster than the step. One calculator jumped between all these structures, which is the likely cause of any warning on its trajectory's energy.", "known_errors": ["Against 15 barriers of small molecules on Ru, Rh, Ir and NiAl, derived from measurements (three are those of functionals that match molecular beams, one of them RPBE), the mean absolute error was 0.41 eV (46% of the mean size) in rev-vdW-DF2, 0.50 (55%) in r²SCAN+rVV10, 0.35 (39%) in optB88-vdW and 0.16 (18%) in RPBE. On average rev-vdW-DF2 put the 7 from the gas 0.56 eV (77%) too low, the 5 splittings on the surface 0.29 eV (31%) too low and the 3 recombinations 0.28 eV (22%) too high. In rev-vdW-DF2, 29 differences between them of over 0.2 eV (0.87 on average) were 58% off, and 86% had the right sign. So rev-vdW-DF2 missed our pass mark (0.2 eV and 25%, with differences under 50% off and 85% right in sign). RPBE met it. Trends between faces are barely tested. No measured case had a halogen, a precursor or a large ligand, or was on Mo or a silicide.", "In all 26 whole reactions that were checked against tabulated enthalpies (of metal halides, carbonyls and RuO₄), all four methods put the way from the gaseous precursor to the film too far uphill, by a mean 1.6 to 1.9 eV a molecule (47% to 57% of the mean size). Their spread doesn't show this error, and how it's shared among the steps is unknown.", "A random 162 steps were searched again on PET-MAD alone, about three times as hard and from another seed. In rev-vdW-DF2 its top was over 0.1 eV lower (about 14% of a typical barrier) in 24, and that much higher in 11. Only 10 of the lower ones were converged saddles that lead to the products, and those were at most 0.5 eV lower.", "As a test of the program alone, VASP made r²SCAN+rVV10 single points on the same structures for 1099 steps of smaller fragments without spin. Its barriers differed from our DFT code's by a mean 0.004 eV (0.6% of their mean size), and by at most 0.03."], "outcome": "The top is a saddle that was converged on DFT's forces, with a negative curvature along its mode. DFT relaxations from its two sides gave the structures before and after it. Those could stop at 0.05 eV/Å, so either may be a shelf and no true minimum.", "top_above_the_reactants_eV": {"r²SCAN+rVV10": 0.74, "optB88-vdW": 0.72, "RPBE": 0.6}, "reaction_energy_eV": {"rev-vdW-DF2": -1.61, "r²SCAN+rVV10": -1.65, "optB88-vdW": -1.61, "RPBE": -2.02, "range": "0.41 eV, 24% of their mean size (0.04 eV without RPBE)", "signs": "agree"}, "rates": {"about": "By transition-state theory, at kT/h over the highest in free energy of the top and the two sides, with no tunnelling, diffusion or count of equivalent paths. Where two fragments meet, a constant is per site, and is to be multiplied by both coverages. The adsorbate's atoms vibrate harmonically on a rigid slab, with imaginary modes and those under 50 cm⁻¹ raised to that, which understates the entropy of what is loosely bound.", "°C": [200, 300, 400], "forward": {"rev-vdW-DF2_zero_point_change_to_the_top_eV": 0.04, "rev-vdW-DF2_prefactor_over_the_top_at_300_°C_per_s": "6.1e+12", "log10_rate_constant_per_s": {"rev-vdW-DF2": [4.6, 6.0, 7.1], "r²SCAN+rVV10": [4.5, 5.9, 7.0], "optB88-vdW": [4.7, 6.1, 7.1], "RPBE": [5.9, 7.1, 8.0], "range": [1.4, 1.2, 1.0], "range_without_RPBE": [0.2, 0.2, 0.1]}}, "backward": {"rev-vdW-DF2_zero_point_change_to_the_top_eV": -0.12, "rev-vdW-DF2_prefactor_over_the_top_at_300_°C_per_s": "2.4e+10", "log10_rate_constant_per_s": {"rev-vdW-DF2": [-13.2, -9.1, -6.2], "r²SCAN+rVV10": [-13.8, -9.6, -6.6], "optB88-vdW": [-13.1, -9.1, -6.2], "RPBE": [-16.4, -11.7, -8.5], "range": [3.3, 2.6, 2.3], "range_without_RPBE": [0.7, 0.5, 0.4]}}}, "in_rev-vdW-DF2": {"apart": {"Ta(C2H5)I4*": "Ta to 4 Al and 1 Ta; C to 1 Al; I to 2 Al; I to 1 Al (×2)", "H*": "H to 2 Al", "TaI4*": "Ta to 4 Al and 1 Ta; I to 2 Al (×2); I to 1 Al (×2)", "C2H6*": "no bond to the slab"}, "along_the_path": {"before": {"eV_against_the_top_on_the_structures_mesh": -0.6, "parting_Ta1–C2_Å": 2.3, "forming_C2–H13_Å": 2.41, "bonded": "Ta to 3 Al and 1 Ta; I to 1 Al (×2); I to 2 Al; H to 1 Al"}, "top": {"eV_against_the_top_on_the_structures_mesh": 0.0, "parting_Ta1–C2_Å": 2.55, "forming_C2–H13_Å": 1.46, "bonded": "Ta to 3 Al and 1 Ta; I to 1 Al (×2); I to 2 Al; H to 1 Al"}, "after": {"eV_against_the_top_on_the_structures_mesh": -2.27, "parting_Ta1–C2_Å": 5.89, "forming_C2–H13_Å": 1.1, "bonded": "Ta to 4 Al and 1 Ta; I to 1 Al (×4)"}}, "at_the_top": {"bonds_to_the_slab_Å": {"Ta1–Al(s)": [2.76, 2.92, 3.12], "Ta1–Ta(s)": [3.59], "I9–Al(s)": [2.63], "I10–Al(s)": [2.77, 2.92], "I11–Al(s)": [2.65], "H13–Al(s)": [2.01]}, "own_bonds_Å": {"Ta1–C2": 2.55, "C2–C5": 1.53, "Ta1–I9": 3.03, "Ta1–I10": 3.01, "Ta1–I11": 2.98, "Ta1–I12": 2.92, "Ta1–H13": 1.81}, "bader_charge_e": -1.84, "bader_charges_e": {"Ta1": 1.03, "C2": -0.21, "C5": 0.02, "I9": -0.62, "I10": -0.6, "I11": -0.6, "I12": -0.46}, "work_function_eV": {"clean": 4.01, "with_it": 4.95}, "d_band_centre_of_the_bonded_atoms_when_clean_eV": 0.47, "largest_move_of_a_slab_atom_Å": 0.14, "wavenumbers_cm-1": "877i 22 29 36 39 60 65 71 73 79 90 95 107 113 119 127 130 131 208 266 322 346 647 776 917 949 979 1112 1189 1355 1389 1424 1438 1808 2837 2905 2974 3010 3029", "structure_Å": "Ta1 0.00 0.00 1.90; C2 -2.14 -1.14 2.68; H3 -2.90 -0.98 1.88; H4 -2.34 -0.38 3.44; C5 -2.22 -2.54 3.29; H6 -1.49 -2.64 4.10; H7 -3.23 -2.71 3.71; H8 -2.03 -3.33 2.55; I9 2.22 1.89 2.73; I10 -1.79 2.33 2.53; I11 2.08 -1.97 2.75; I12 -0.03 0.07 4.82; H13 -0.96 -1.54 1.91; Ta(s) -1.64 0.09 -1.29; Al(s) 1.11 0.05 -1.01; Al(s) -0.28 -2.08 0.10; Al(s) -0.28 2.23 0.04; Al(s) 2.45 2.24 0.13; Al(s) -3.04 2.23 0.05; Al(s) 2.45 -2.08 0.13"}}, "run_times": ["a search for a fragment's poses with the learned potential PET-MAD (96 atoms): 723 s on 16 vCPUs (AMD EPYC).", "a search for a step's saddles with the learned potential PET-MAD (97 atoms): 6,028 s on 16 vCPUs (Intel Xeon).", "rev-vdW-DF2 search for a saddle and its ends in our DFT code, with the learned potential PET-MAD choosing the steps, 2 runs (97 atoms): 2,120 to 6,171 s each on 16 vCPUs (Intel Xeon).", "rev-vdW-DF2 relaxation of a slab in our DFT code (84 atoms): 35 s on 16 vCPUs (AMD EPYC).", "rev-vdW-DF2 single point on a slab in our DFT code, with a search for lower electronic states, 3 runs (84 to 97 atoms): 17 to 921 s each on 16 vCPUs (AMD EPYC, Intel Xeon).", "r²SCAN+rVV10 single point on a slab in our DFT code, with a search for lower electronic states, 2 runs (84 to 97 atoms): 101 to 206 s each on 16 vCPUs (AMD EPYC).", "optB88-vdW single point on a slab in our DFT code, with a search for lower electronic states, 2 runs (84 to 97 atoms): 38 to 93 s each on 16 vCPUs (AMD EPYC).", "RPBE single point on a slab in our DFT code, with a search for lower electronic states, 2 runs (84 to 97 atoms): 43 to 221 s each on 16 vCPUs (AMD EPYC, Intel Xeon).", "searches for saddles and their ends with a learned potential, and not DFT (97 atoms): 17 s on one shared H100.", "rev-vdW-DF2 force constants of an adsorbate by finite differences in our DFT code, 3 runs (97 atoms): 622 to 1,169 s each on 16 vCPUs (Intel Xeon)."]}